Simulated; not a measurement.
{"material": "amorphous SiO₂/largely crystalline HfO₂ with an oxide layer of Nd", "family": "dipole layers between amorphous silica and largely crystalline hafnia", "design": {"dopant": "Nd", "codopant": null, "share": 50}, "added_cations_1e14_per_cm2": {"Nd": 7.26}, "method": "Learned potentials made this structure. NEP89 quenched the two films, and PET-MAD relaxed them, and then, with every mass set to 25 u, melted the middle of the stack at 5000 K, held it at 3200 K for 4.5 ps, cooled it to 1400 K in 9 ps and then to 100 K, and relaxed it. r²SCAN in our DFT code at 500 eV (PAW, Γ point, dipole correction) then relaxed it for up to 12 steps, towards 0.12 eV/Å. Atoms tagged 0 stayed where the potentials put them, and those tagged 2 moved as one body. The undoped stacks' and crystalline oxides' values were calculated beforehand in our DFT code, with the same PAW files. A threshold shift is the vacuum step of a blank, which is the same stack with a layer of HfO₂, less this stack's. The learned potential is poor for open 4f shells, so it melted La in place of Nd, and only the DFT relaxation tells the two apart. There Nd is trivalent, with its 4f electrons held in the core, so their levels are left out of the gap.", "check_against_measurements": "This method missed its check: for six elements, differences between mean shifts were 0.32 V off, where 0.25 was allowed and predicting no change gives 0.44. That supports a large change's direction, and not its size. The other quantities are unchecked. No measured shift was compared for Nd.", "limits": "There is no silicon channel, gate metal or fixed charge, and the layer was put at the interface by hand. The potentials have no explicit long-range electrostatics. PET-MAD's energies favour large dipoles more than r²SCAN's do, so it probably exaggerates differences between layers. The slab's free faces can set its gap. The melt's height is fixed by an assumed volume for each oxide, which the added thickness mostly repeats.", "note": "This is one small glass. Its step scatters from glass to glass by 0.6 to 1.2 V, depending on the layer, so only the mean of many is a prediction. A state's shares are as our DFT code divides it among the atoms, and another division would give other shares.", "caution": "Some of these results are doubtful; see the notes after them.", "zero_of_the_shifts": "The blank only adds HfO₂ to HfO₂, which should shift nothing, yet its vacuum step lies 0.26 ± 0.05 V from that of the stack with no layer, for an unknown cause. So the zero of these shifts is unsure by about that much, and those from the blank were mostly more negative than the measured ones.", "threshold_shift_of_all_cells_V": {"mean": -0.508, "standard_error": 0.069, "cells": 127, "mean_from_the_stack_with_no_layer": -0.242}, "r2SCAN": {"vacuum_step_hafnia_less_silica_eV": -0.8, "slab_gap_eV": 4.119, "highest_filled_state_shares": {"O": 0.94, "Si": 0.01, "Hf": 0.05, "Nd": 0.0}, "lowest_empty_state_shares": {"O": 0.39, "Si": 0.0, "Hf": 0.61, "Nd": 0.0}, "threshold_shift_V": -0.99, "largest_force_left_eV_per_angstrom": 0.596, "dopants": {"Nd": {"effective_coordination_number": 6.1, "oxygen_bond_angstrom": 2.391, "share_of_its_oxygens_on_Si": 0.39, "share_of_its_oxygens_on_Hf": 0.69}}, "Si_O_Si_bridges": 42, "oxygens_on_one_Si": 12, "O_O_bonds": 0}, "structure_from_the_learned_potentials": {"cell_angstrom": [10.5, 10.5, 29.0], "elements": "O O Si O Si O Si O O O O Si O Si O O Si O O O O O O Si O O O O Si O O O Si Si Si O O Si O O Si O Si O O Si Si O O Si O Si Si O Si Si O O O O O O O O O O O Si O O Si Si Hf O O Hf O Hf Hf O O O O O O Hf O Hf O O O O O Hf Hf O Hf Hf O O Hf Hf O O Hf Hf Hf O O Hf O Hf O O O O O O Hf Hf O O O Hf O Hf O O O O O O O O O O O O Hf O O O Hf Hf O O O O O O Nd Nd Nd Nd O O O Nd Nd Nd Nd O O O", "tags": "11100011000100101010111111001111011110100100110001010000101110011011010122222211221222221121222212211121121121211122221212121121112111112112112111111111111111111111", "positions_angstrom": [[6.936, 3.433, 10.507], [4.991, 4.724, 9.411], [1.134, 6.018, 10.429], [10.055, 2.446, 8.803], [4.059, 4.326, 5.853], [10.076, 6.903, 7.645], [4.711, 6.076, 13.54], [6.674, 9.154, 12.098], [9.13, 8.247, 5.766], [6.52, 6.773, 7.608], [8.006, 0.011, 5.698], [5.414, 8.32, 11.458], [5.602, 4.932, 5.787], [1.937, 6.441, 5.545], [1.297, 7.478, 9.611], [5.473, 0.71, 6.436], [7.854, 4.03, 11.709], [7.048, 4.171, 7.84], [9.844, 7.568, 11.536], [9.766, 10.467, 7.551], [9.103, 0.784, 10.179], [5.669, 8.128, 9.851], [3.386, 0.446, 10.143], [3.794, 1.628, 9.148], [5.336, 2.159, 8.933], [10.11, 5.622, 9.946], [3.003, 5.303, 5.007], [2.064, 6.485, 7.17], [7.785, 9.528, 13.23], [9.108, 0.034, 15.89], [3.066, 2.998, 9.629], [4.106, 4.679, 13.114], [3.913, 1.186, 6.28], [8.962, 6.6, 10.553], [6.155, 3.594, 9.122], [3.98, 9.033, 11.685], [1.36, 5.549, 11.94], [9.46, 9.825, 6.061], [7.995, 5.652, 11.441], [7.665, 1.368, 7.893], [1.809, 9.397, 5.803], [8.137, 7.54, 9.513], [6.841, 5.403, 6.785], [6.835, 9.361, 7.812], [7.776, 2.449, 15.702], [10.028, 2.161, 10.51], [6.793, 7.977, 8.667], [0.389, 10.054, 5.277], [3.007, 0.001, 5.57], [2.9, 10.219, 11.529], [3.948, 2.685, 5.561], [3.471, 4.446, 8.93], [1.074, 7.456, 8.006], [0.328, 6.162, 5.24], [9.141, 1.09, 8.567], [9.542, 6.713, 6.118], [6.222, 4.614, 16.885], [3.537, 4.511, 7.334], [0.88, 1.926, 11.305], [6.002, 5.748, 14.488], [2.344, 5.285, 9.624], [3.166, 1.264, 7.725], [1.465, 8.93, 7.365], [9.281, 3.294, 11.427], [5.249, 6.938, 12.269], [2.218, 7.992, 5.041], [7.834, 8.39, 14.396], [8.471, 1.199, 14.931], [8.254, 5.712, 6.005], [1.346, 9.559, 11.695], [6.946, 0.243, 6.942], [0.056, 8.733, 12.368], [9.919, 8.874, 23.556], [2.915, 2.377, 21.987], [8.164, 4.781, 23.982], [8.167, 0.967, 22.467], [9.913, 2.379, 21.984], [4.666, 0.967, 22.47], [4.942, 5.173, 18.478], [8.191, 1.674, 20.248], [2.915, 7.625, 21.97], [1.167, 10.019, 23.988], [8.178, 9.118, 20.047], [8.17, 10.023, 23.988], [9.917, 5.097, 22.168], [6.417, 8.876, 23.56], [6.415, 10.352, 22.178], [1.168, 6.212, 22.45], [8.165, 6.513, 20.311], [3.344, 7.078, 17.903], [4.663, 10.022, 23.993], [2.519, 9.529, 19.023], [9.922, 7.625, 21.968], [2.917, 3.63, 23.568], [6.416, 3.633, 23.563], [8.164, 2.337, 23.939], [2.856, 2.372, 19.89], [9.915, 3.631, 23.566], [9.918, 10.351, 22.172], [3.826, 7.01, 14.596], [6.295, 3.769, 15.073], [2.818, 3.011, 16.195], [4.668, 2.335, 23.944], [6.742, 4.324, 19.307], [6.565, 7.948, 19.786], [1.167, 0.966, 22.466], [10.107, 2.607, 19.859], [1.186, 6.928, 20.136], [1.166, 7.576, 23.926], [9.725, 7.808, 19.846], [1.167, 4.775, 23.984], [2.768, 7.9, 16.067], [0.898, 3.755, 16.488], [4.843, 8.935, 19.934], [6.417, 5.098, 22.162], [8.169, 7.583, 23.921], [6.412, 2.378, 21.983], [2.918, 5.095, 22.17], [3.141, 7.82, 19.855], [8.167, 6.216, 22.448], [4.639, 2.767, 15.376], [4.668, 4.779, 23.984], [1.125, 6.749, 16.123], [2.916, 8.874, 23.558], [10.253, 9.212, 18.387], [8.044, 5.281, 17.972], [1.162, 2.332, 23.94], [4.396, 9.108, 16.156], [8.673, 5.439, 16.018], [1.879, 2.745, 14.371], [6.419, 7.628, 21.969], [7.407, 0.459, 13.925], [1.378, 3.713, 19.854], [4.386, 3.647, 19.675], [6.434, 6.678, 18.19], [0.559, 8.428, 13.872], [4.67, 7.582, 23.921], [10.245, 1.51, 18.202], [6.233, 2.53, 19.903], [2.916, 10.35, 22.174], [9.456, 4.128, 18.778], [6.28, 1.528, 18.226], [4.667, 6.214, 22.449], [1.155, 0.07, 18.071], [9.313, 9.799, 12.634], [4.581, 1.212, 20.349], [9.731, 1.879, 14.161], [4.627, 6.358, 20.229], [9.485, 6.79, 18.108], [3.368, 4.526, 17.33], [1.091, 5.358, 18.092], [9.809, 8.091, 15.934], [4.666, 10.41, 18.049], [10.051, 4.116, 14.734], [2.982, 0.799, 12.71], [2.706, 1.651, 17.81], [6.636, 9.119, 17.856], [1.091, 0.541, 13.997], [2.533, 3.412, 12.152], [8.228, 0.26, 18.2], [6.151, 7.672, 15.914], [7.431, 3.764, 13.236], [1.192, 1.118, 20.292], [1.572, 9.676, 16.248]]}, "structure_after_r2SCAN": {"cell_angstrom": [10.5, 10.5, 29.0], "elements": "O O Si O Si O Si O O O O Si O Si O O Si O O O O O O Si O O O O Si O O O Si Si Si O O Si O O Si O Si O O Si Si O O Si O Si Si O Si Si O O O O O O O O O O O Si O O Si Si Hf O O Hf O Hf Hf O O O O O O Hf O Hf O O O O O Hf Hf O Hf Hf O O Hf Hf O O Hf Hf Hf O O Hf O Hf O O O O O O Hf Hf O O O Hf O Hf O O O O O O O O O O O O Hf O O O Hf Hf O O O O O O Nd Nd Nd Nd O O O Nd Nd Nd Nd O O O", "tags": "11100011000100101010111111001111011110100100110001010000101110011011010122222211221222221121222212211121121121211122221212121121112111112112112111111111111111111111", "positions_angstrom": [[6.847, 3.468, 10.5], [4.974, 4.768, 9.401], [1.071, 5.954, 10.42], [10.055, 2.446, 8.803], [4.059, 4.326, 5.853], [10.076, 6.903, 7.645], [4.52, 6.411, 13.644], [6.692, 9.13, 12.023], [9.13, 8.247, 5.766], [6.52, 6.773, 7.608], [8.006, 0.011, 5.698], [5.398, 8.311, 11.424], [5.602, 4.932, 5.787], [1.937, 6.441, 5.545], [1.331, 7.417, 9.604], [5.473, 0.71, 6.436], [7.84, 4.178, 11.565], [7.048, 4.171, 7.84], [9.942, 7.606, 11.422], [9.766, 10.467, 7.551], [9.104, 0.854, 10.196], [5.66, 8.085, 9.827], [3.542, 0.412, 10.042], [3.843, 1.644, 9.108], [5.352, 2.207, 8.847], [10.071, 5.643, 9.833], [3.003, 5.303, 5.007], [2.064, 6.485, 7.17], [7.875, 9.715, 12.992], [9.408, 0.459, 15.35], [3.109, 2.991, 9.638], [3.498, 5.182, 13.56], [3.913, 1.186, 6.28], [8.994, 6.698, 10.445], [6.132, 3.634, 9.093], [4.018, 9.103, 11.678], [1.137, 5.37, 11.916], [9.46, 9.825, 6.061], [7.944, 5.789, 11.269], [7.665, 1.368, 7.893], [1.809, 9.397, 5.803], [8.198, 7.679, 9.439], [6.841, 5.403, 6.785], [6.835, 9.361, 7.812], [7.748, 2.49, 15.521], [10.029, 2.257, 10.481], [6.793, 7.977, 8.667], [0.389, 10.054, 5.277], [3.007, 0.001, 5.57], [2.981, 10.299, 11.438], [3.948, 2.685, 5.561], [3.464, 4.454, 8.927], [1.074, 7.456, 8.006], [0.328, 6.162, 5.24], [9.141, 1.09, 8.567], [9.542, 6.713, 6.118], [6.426, 4.906, 16.794], [3.537, 4.511, 7.334], [0.877, 2.133, 11.329], [5.886, 6.055, 14.467], [2.355, 5.241, 9.71], [3.166, 1.264, 7.725], [1.465, 8.93, 7.365], [9.245, 3.465, 11.237], [5.08, 6.91, 12.168], [2.218, 7.992, 5.041], [8.041, 8.701, 14.251], [8.546, 1.565, 14.5], [8.254, 5.712, 6.005], [1.402, 9.711, 11.419], [6.946, 0.243, 6.942], [0.139, 8.881, 12.134], [10.296, 9.578, 23.03], [3.293, 3.081, 21.461], [8.542, 5.485, 23.456], [8.545, 1.671, 21.941], [10.291, 3.083, 21.458], [5.044, 1.671, 21.944], [5.219, 5.793, 18.132], [8.591, 2.272, 19.729], [3.293, 8.329, 21.445], [1.544, 10.723, 23.462], [8.516, 9.788, 19.516], [8.548, 10.727, 23.462], [10.295, 5.802, 21.642], [6.795, 9.58, 23.034], [6.793, 11.056, 21.652], [1.546, 6.917, 21.924], [8.506, 7.223, 19.811], [3.926, 7.522, 17.511], [5.041, 10.727, 23.467], [2.901, 9.856, 17.999], [10.3, 8.329, 21.442], [3.295, 4.334, 23.043], [6.794, 4.338, 23.038], [8.542, 3.041, 23.414], [3.265, 3.167, 19.311], [10.293, 4.336, 23.04], [10.296, 11.056, 21.646], [3.983, 7.68, 14.536], [6.637, 4.16, 14.968], [3.086, 3.652, 15.694], [5.046, 3.039, 23.418], [7.221, 5.003, 19.054], [6.9, 8.604, 19.244], [1.544, 1.67, 21.94], [10.476, 3.202, 19.33], [1.544, 7.614, 19.58], [1.544, 8.281, 23.4], [10.052, 8.451, 19.308], [1.545, 5.479, 23.458], [3.04, 8.764, 15.997], [1.305, 4.66, 15.825], [5.162, 9.633, 19.45], [6.794, 5.803, 21.636], [8.547, 8.287, 23.396], [6.79, 3.082, 21.458], [3.296, 5.8, 21.644], [3.539, 8.441, 19.339], [8.545, 6.92, 21.922], [4.898, 3.289, 14.943], [5.046, 5.484, 23.458], [1.471, 7.594, 16.062], [3.294, 9.578, 23.032], [10.562, 9.878, 17.892], [8.328, 5.768, 17.527], [1.54, 3.036, 23.415], [4.7, 9.908, 15.754], [8.704, 5.395, 15.54], [1.932, 2.91, 14.106], [6.796, 8.332, 21.444], [7.544, 0.73, 13.492], [1.69, 4.364, 19.442], [4.851, 4.378, 19.503], [6.769, 7.241, 17.665], [0.667, 8.67, 13.624], [5.048, 8.286, 23.396], [10.545, 2.166, 17.613], [6.636, 3.201, 19.433], [3.294, 11.054, 21.649], [9.87, 4.755, 18.298], [6.648, 2.163, 17.797], [5.045, 6.918, 21.923], [1.474, 0.768, 17.559], [9.376, 9.921, 12.327], [4.895, 1.883, 19.814], [9.702, 2.422, 13.772], [5.066, 7.093, 19.799], [9.706, 7.358, 17.568], [3.558, 4.884, 17.284], [1.374, 5.949, 17.671], [10.077, 8.722, 15.685], [5.046, 11.109, 17.649], [10.379, 4.58, 14.145], [3.048, 0.971, 12.519], [3.063, 2.234, 17.298], [6.955, 9.731, 17.393], [0.96, 0.889, 13.597], [2.782, 3.503, 12.093], [8.538, 0.902, 17.676], [6.235, 8.257, 15.602], [7.44, 4.0, 13.087], [1.634, 1.729, 19.681], [1.718, 10.441, 15.698]]}, "notes_on_the_results": {"known_limit": "Where our DFT code holds a lanthanide's 4f shell in the core, it uses pslibrary's PAW files with an added f projector. That projector was set by agreement with VASP, so a repeat in VASP isn't wholly independent. "}, "run_times": ["melt and quench of 2 cells with the learned potential PET-MAD, 64 runs (164 atoms): 2,869 to 5,592 s each on 4 vCPUs (AMD EPYC, Intel Xeon).", "r²SCAN relaxation in our DFT code, 127 runs (164 atoms): 146 to 1,504 s each on 16 vCPUs (AMD EPYC, Intel Xeon).", "HSE06 single point in our DFT code, 4 runs (164 atoms): 504 to 680 s each on 16 vCPUs (AMD EPYC, Intel Xeon)."]}